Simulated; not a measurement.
{"property": "core-level binding energies and their shifts (XPS)", "surface": "bare cubic TaN(100), distorted", "species": "GaMe3 (trimethylgallium), adsorbed whole. Its Ga is bonded to 1 N of the surface; 2 of its C are each bonded to 1 Ta of the surface; 2 of its H are each bonded to 1 Ta of the surface.", "series": ["Core levels after adsorption of compounds of Ga on bare cubic TaN(100), distorted, changing the ligands", "Core levels after adsorption of the compounds MMe3 on bare cubic TaN(100), distorted, changing the central atom M", "Core levels after adsorption of GaMe3 on the bare (100) faces of cubic nitrides and carbides, changing the compound"], "slab": "The slab was cut from the bulk crystal, with 3 atomic layers. The lowest is held at the bulk's places. The best arrangements from annealing with the learned potential PET-MAD-S were at most 0.01 eV lower in DFT. Here its cell has 48 Ta, 48 N, Ga, 3 C and 9 H in all, on 1.54 nm², which makes 0.65 of the added species per nm². Real cubic TaN has vacancies. This perfect, thin slab distorts, which lifts one top N in four and lowers the energy by about 0.17 eV for each top Ta. That pattern is this cell's, not a measured one, and an adsorbate can change it. The clean face is metastable, as a rearranged form of a slab of 64 atoms lies about 0.9 eV lower in r²SCAN+rVV10.", "definition": "A binding energy is the energy that takes one electron out of that atom's core shell, with the other electrons relaxed and the nuclei held, as in the main line of an X-ray photoelectron spectrum (XPS). It counts from the Fermi level. For a shift from a gas, the clean face's work function is added. A shift is this line less the other, so that a positive one is a higher binding energy. Its initial-state part is the change in the depth of the shell's Kohn–Sham level without a hole, and its final-state part is the rest, which is negative where the hole is better screened. Satellites, multiplets and vibrations are left out.", "method": "Plane-wave PAW DFT in VASP 6.6.1, in r²SCAN, RPBE and PBEsol, all on that one structure, with a cutoff of 450 eV, real-space projectors, Gaussian smearing of 0.15 eV, a Γ-centred 3×3 mesh, and the Coulomb kernel cut off across the vacuum. The PAW files are Ta_pv, N_GW, Ga_d, C and H. Each energy is the difference of two self-consistent total energies, with and without the hole (ΔSCF). The hole is spherical and has no spin, and the rest of the core is frozen. The runs have no spin. The electron goes to the Fermi level. Our own classical correction, for a charge and its mirror image with the calculated dipole, takes out the repulsion of the hole's periodic images. Charges are Bader's, from critic2, and count the hole's own. They're only a rough guide to a shift, since a hole makes its atom's basin swell, and the border between two atoms of one element moves easily. So a species' gain of Bader electrons overstates what the hole draws from the slab, most of all where its atom is bonded to the surface. A bond here is a distance within about 0.4 Å of the sum of two covalent radii.", "scale": "The calculation gives only differences, so each functional is made to match one measured line of each element, which no shift depends on: Ga 2p3/2 at 1116.4 eV from the Fermi level in gallium (as given by the X-Ray Data Booklet); C 1s at 290.84 eV in CH4 gas (as given by Wang and Chong, 2025); Ta 4f7/2 at 21.6 eV from the Fermi level in tantalum (as given by the X-Ray Data Booklet); N 1s at 405.52 eV in NH3 gas (as given by Jana and Herbert, 2023).", "known_errors": "Our lab check was on faces of metals, clean and with atoms or small molecules. r²SCAN missed 19 measured shifts of the substrate's own top atoms by 0.07 eV on average, or 20% of their mean size (RPBE by 0.06 eV and PBEsol by 0.06 eV), and by 0.1 at most, and had the right sign in 15 of the 15 of 0.2 eV or more. It missed 34 binding energies by 0.20 eV on average, or 0.05% (RPBE by 0.26 eV and PBEsol by 0.27 eV), and by 0.7 at most. In a change of those from one species or surface to another it missed by 0.29 eV, or 23% of the changes' mean size. That met our own marks. It had no case like this one, with such a species on this sort of substrate, so these values' errors may be larger. The scale of Ga and Ta is set in a metallic crystal, and carries over to other materials less well. On such scales r²SCAN's binding energies of gases were off from measurements by -0.1 to +0.1 eV for Sn, -1.2 to -0.3 eV for Ti, -1.1 to -0.3 eV for Cr, +0.3 to +0.4 eV for Fe and +0.2 to +0.9 eV for Co (at most 0.3%), and no other element was tested. A distance between such a line and another element's has that error too, and shifts between like compounds should be surer. On the molecules by which we chose the PAW files, r²SCAN's shifts differed on average from those of all-electron PySCF, whose whole core relaxes, by 0.04 eV for Ga (2%; 4 molecules; 0.29 eV in the final-state part alone), 0.05 eV for C (1%; 10 molecules; 0.03 eV in the final-state part alone), 0.19 eV for Ta (6%; 3 molecules; 0.07 eV in the final-state part alone) and 0.04 eV for N (1%; 8 molecules; 0.02 eV in the final-state part alone). In tests on Al, Cu or Ru, a line moved by 0.02 eV on average and 0.07 at most with the holes twice as far apart, at the same coverage (6 holes, in PBEsol); by 0.01 eV on average and 0.02 at most with a finer k-mesh (6 holes, in PBEsol); by 0.04 eV on average and 0.14 at most with a cutoff of 600 eV and exact projectors (6 holes, in r²SCAN). At the top of a tall species the holes' distance moved one by 0.11 eV. No thicker slab of a metal was tested. No shift of a surface species from a free molecule was checked against measurements, and such a one also has the error of the face's vacuum level. The lines are for this coverage, and include the field of the species in the other cells. In three PBEsol tests outside metals, a quarter of the coverage moved a line by 0.14 to 0.37 eV, or 14 to 27% of the species' change to the vacuum level. A line also depends on its structure: bonds 0.02 Å shorter moved one molecule's Hf 4f by 0.22 eV.", "substrate": {"about": "Its own lines are of a hole in a supercell of 128 atoms of the bulk crystal, at the slab's calculated lattice. The scales' crystals have lattices of their own, so even a pure metal's line can differ a little from the one that sets its scale.", "doubt": "Ta's levels in the clean slab's middle lie 0.8 eV higher than the bulk's, from the Fermi level in r²SCAN. So the slab is probably too thin, or too distorted, and its lines and shifts may be off by as much.", "binding_energy_eV": {"Ta 4f7/2": {"r²SCAN": 24.02, "RPBE": 23.92, "PBEsol": 23.89}, "N 1s": {"r²SCAN": 398.42, "RPBE": 398.45, "PBEsol": 398.64}}, "clean_face's_work_function_eV": {"r²SCAN": 3.28, "RPBE": 3.18, "PBEsol": 3.49}, "work_function_with_the_species_in_r²SCAN_eV": 3.11}, "lines": [{"line": "Ga 2p3/2", "atom": "Ga1", "which_is": "Ga in GaMe3, bonded to 3 C, and to N of the surface", "atoms_like_it_with_itself": 1, "bond_lengths_ang": {"C": [1.98, 2.04, 2.04], "surface N": [2.03]}, "height_over_the_clean_face's_outermost_heavy_atom_ang": 1.5, "binding_energy_eV": {"r²SCAN": 1117.71, "RPBE": 1117.57, "PBEsol": 1117.46}, "shifts": [{"from": "free GaMe3's Ga bonded to 3 C", "eV": {"r²SCAN": -2.17, "RPBE": -2.26, "PBEsol": -2.12}, "initial-state_part_in_r²SCAN_eV": 0.22, "final-state_part_in_r²SCAN_eV": -2.39}], "in_r²SCAN": {"bader_charge_without_and_with_the_hole_e": [1.31, 1.57], "species'_gain_of_bader_electrons_with_the_hole": 0.47, "correction_for_the_hole's_images_already_included_eV": -0.02}}, {"line": "C 1s", "atom": "C2", "which_is": "C in GaMe3, bonded to 3 H and Ga, and to Ta of the surface", "atoms_like_it_with_itself": 2, "bond_lengths_ang": {"H": [1.09, 1.1, 1.1], "Ga": [2.04], "surface Ta": [2.61]}, "height_over_the_clean_face's_outermost_heavy_atom_ang": 1.9, "binding_energy_eV": {"r²SCAN": 284.81, "RPBE": 284.77, "PBEsol": 284.75}, "shifts": [{"from": "free GaMe3's C bonded to 3 H and Ga", "eV": {"r²SCAN": -1.49, "RPBE": -1.6, "PBEsol": -1.43}, "initial-state_part_in_r²SCAN_eV": 0.83, "final-state_part_in_r²SCAN_eV": -2.32}], "in_r²SCAN": {"bader_charge_without_and_with_the_hole_e": [-0.47, -1.26], "species'_gain_of_bader_electrons_with_the_hole": 0.4, "correction_for_the_hole's_images_already_included_eV": -0.02}}, {"line": "C 1s", "atom": "C3", "which_is": "C in GaMe3, bonded to 3 H and Ga", "atoms_like_it_with_itself": 1, "bond_lengths_ang": {"H": [1.09, 1.09, 1.09], "Ga": [1.98]}, "height_over_the_clean_face's_outermost_heavy_atom_ang": 2.5, "binding_energy_eV": {"r²SCAN": 284.58, "RPBE": 284.52, "PBEsol": 284.45}, "shifts": [{"from": "free GaMe3's C bonded to 3 H and Ga", "eV": {"r²SCAN": -1.72, "RPBE": -1.86, "PBEsol": -1.73}, "initial-state_part_in_r²SCAN_eV": 0.43, "final-state_part_in_r²SCAN_eV": -2.15}], "in_r²SCAN": {"bader_charge_without_and_with_the_hole_e": [-0.38, -1.23], "species'_gain_of_bader_electrons_with_the_hole": 0.4, "correction_for_the_hole's_images_already_included_eV": -0.04}}, {"line": "Ta 4f7/2", "atom": "Ta4", "which_is": "surface Ta bonded to 5 N and H, and to C of the species", "atoms_like_it_with_itself": 2, "bond_lengths_ang": {"N": [2.18, 2.18, 2.19, 2.24, 2.34], "H": [2.24], "species C": [2.61]}, "height_over_the_clean_face's_outermost_heavy_atom_ang": -0.7, "binding_energy_eV": {"r²SCAN": 23.96, "RPBE": 23.83, "PBEsol": 23.8}, "shifts": [{"from": "the substrate's own line", "eV": {"r²SCAN": -0.06, "RPBE": -0.09, "PBEsol": -0.09}, "initial-state_part_in_r²SCAN_eV": -0.14, "final-state_part_in_r²SCAN_eV": 0.08}], "in_r²SCAN": {"bader_charge_without_and_with_the_hole_e": [1.84, 1.34], "correction_for_the_hole's_images_already_included_eV": 0.0}}, {"line": "N 1s", "atom": "N5", "which_is": "surface N bonded to 5 Ta, and to Ga of the species", "atoms_like_it_with_itself": 1, "bond_lengths_ang": {"Ta": [2.22, 2.34, 2.34, 2.38, 2.38], "species Ga": [2.03]}, "height_over_the_clean_face's_outermost_heavy_atom_ang": -0.5, "binding_energy_eV": {"r²SCAN": 397.7, "RPBE": 397.75, "PBEsol": 397.95}, "shifts": [{"from": "the substrate's own line", "eV": {"r²SCAN": -0.72, "RPBE": -0.7, "PBEsol": -0.69}, "initial-state_part_in_r²SCAN_eV": -0.73, "final-state_part_in_r²SCAN_eV": 0.01}], "in_r²SCAN": {"bader_charge_without_and_with_the_hole_e": [-1.79, -1.47], "correction_for_the_hole's_images_already_included_eV": 0.0}}], "agreement_of_the_functionals": {"shifts_whose_sign_they_agree_on": 4, "shifts_whose_sign_they_disagree_on": 0, "other_shifts_within_0.1_eV_of_zero_in_one_or_more": 1, "their_mean_span": "0.10 eV, or 8% of the shifts' mean size"}, "clean_face's_top_atoms'_binding_energies_in_r²SCAN_eV": ["N bonded to 5 Ta, 0.0 Å deep: 397.65", "Ta bonded to 5 N, 0.7 Å deep: 23.85", "N bonded to 5 Ta, 0.6 Å deep: 397.33"], "structure": {"about": "In Å, with z along the outward normal. The atoms with lines are numbered, and the rest of the species and the slab's nearest atoms follow.", "cell_ang": [[12.409, 0.0, 0.0], [0.0, 12.409, 0.0], [0.0, 0.0, 19.0]], "atoms": ["Ga1 0.00 0.00 0.00", "C2 -1.08 -1.67 0.45", "C3 1.71 -0.02 1.00", "Ta4 -1.39 -1.61 -2.14", "N5 0.31 0.00 -2.00", "H 2.32 -0.90 0.80", "H 1.46 -0.03 2.06", "H 2.33 0.86 0.81", "C -1.06 1.68 0.45", "H -1.59 1.29 1.33", "H -1.88 2.23 -0.04", "H -0.34 2.43 0.78", "H -1.61 -1.27 1.32", "H -1.88 -2.24 -0.05", "H -0.36 -2.42 0.79", "N -2.92 -3.13 -1.85", "N -2.81 0.00 -1.74", "N -1.31 -1.34 -4.31", "Ta 0.44 0.00 -4.22", "Ta -1.39 1.61 -2.14", "N 0.25 -3.13 -2.01", "N -2.92 3.13 -1.85", "Ta 1.99 1.69 -2.16", "Ta 1.98 -1.68 -2.16", "Ta -2.69 -3.10 -4.17", "Ta 0.05 -3.06 -4.22", "N 0.25 3.14 -2.01", "Ta -4.33 -1.45 -2.17", "Ta -2.98 0.00 -4.10", "N 3.39 0.00 -1.90", "N -1.31 1.34 -4.31", "Ta -1.42 -4.75 -2.17", "N 1.76 1.72 -4.29", "N 1.76 -1.72 -4.29", "N 3.37 -3.12 -1.42", "Ta -1.42 -7.65 -2.17", "Ta -4.33 1.45 -2.17", "N 3.37 3.12 -1.42"]}, "run_times": ["the ground state of a slab in VASP, in PBEsol and then RPBE and then r²SCAN (109 atoms): 3,338 s on 16 vCPUs (AMD EPYC).", "a core hole of a slab in VASP, in PBEsol and then RPBE and then r²SCAN, 5 runs (109 atoms): 1,631 to 2,537 s each on 16 vCPUs (AMD EPYC, Intel Xeon)."]}